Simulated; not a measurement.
{"formula": "Cs2RbAu3Sb2", "space_group": "R-3m", "property": "band gap", "method": {"name": "HSE06, without phonons or spin–orbit coupling, but for the values that name the coupling", "program": "dft", "known_error": "In our tests on 150 semiconductors to which it gave 1 to 4 eV, HSE06 missed the measured gap by 0.3 eV on average, and was up to about 1 eV too narrow in ionic ones."}, "notes": ["HSE06's band edges were sought on its k-mesh, at points where the ground state's bands lie at or near their edges, and where its own levels pointed to a narrower gap. So a place that symmetry doesn't fix is usually taken from those bands, and is only rough.", "The change that spin–orbit coupling makes to the gap is from HSE06 made self-consistent with it.", "In our tests on 16 gaps under 4 eV, HSE06 with the coupling was 0.2 eV narrower than measured on average, and it can be 1 eV narrower in an ionic crystal.", "Coordinates of k are in the reciprocal axes of the conventional cell."], "structure": {"cell": {"a": 6.645, "c": 22.144}, "sites": [["Cs", "6c", 0, 0, 0.4177], ["Rb", "3a", 0, 0, 0], ["Au", "9d", 0.5, 0, 0.5], ["Sb", "6c", 0, 0, 0.2498]], "relaxed_in": "r²SCAN+rVV10", "starting_structure": "a calculated one from the Open Quantum Materials Database"}, "values": {"band_gap_eV": 1.71, "gap_type": "indirect", "valence_top_at": "near k = (0.16, 0.42, 1)", "conduction_bottom_at": "zone-boundary point k = (0, 0, 1.5)", "least_direct_gap_eV": 1.89, "least_direct_gap_at": "zone-boundary point k = (0, 0.5, 1)", "band_gap_with_spin_orbit_eV": 1.63, "least_direct_gap_with_spin_orbit_eV": 1.87}, "ground_state": {"method": "r²SCAN+rVV10", "program": "dft", "energy_above_hull_meV_per_atom": 32, "band_gap_eV": 1.43, "band_gap_with_spin_orbit_eV": 1.34, "magnetic_order": "none"}, "run_times": {"this_property": ["HSE06 single point with band energies, 2 runs (8 atoms): 19 s (16 k-points, bands at 3 k-points) and 51 s (4×4×4 k-mesh, bands at 1 k-point) on 16 vCPUs (Intel Xeon).", "HSE06+SOC single point with band energies (8 atoms, 16 k-points, bands at 3 k-points): 65 s on 16 vCPUs (AMD EPYC).", "Together these used 36 vCPU-minutes."]}}